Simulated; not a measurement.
{"formula": "Sr6Sb2AsS", "space_group": "P2_1/c", "property": "band gap", "method": {"name": "HSE06, without phonons or spin–orbit coupling", "program": "dft", "known_error": "In our tests HSE06 left no gap in two magnets that are measured to have one of about 1 eV or more."}, "notes": ["The calculation keeps the crystal's symmetry, so it could miss a gap that needs orbitals or charges to order, or atoms to pair."], "caution": "The crystal's structure or ground state is in some doubt; see the notes after the results.", "structure": {"cell": {"a": 7.571, "b": 8.561, "c": 13.359, "beta": 124.38}, "sites": [["Sr", "4e", 0.1202, 0.0494, 0.252], ["Sr", "4e", 0.2416, 0.6898, 0.0621], ["Sr", "4e", 0.3888, 0.1886, 0.0646], ["Sb", "4e", 0.2892, 0.0955, 0.7478], ["As", "2a", 0, 0, 0], ["S", "2d", 0.5, 0, 0.5]], "relaxed_in": "r²SCAN+rVV10", "starting_structure": "a calculated one from the Alexandria database"}, "values": {"band_gap_eV": 0.0}, "ground_state": {"method": "r²SCAN+rVV10", "program": "dft", "energy_above_hull_meV_per_atom": 108, "band_gap_eV": 0.0, "band_gap_with_spin_orbit_eV": 0.0, "magnetic_order": "ferromagnetic", "kind_of_order_is_decided_in_this_method": false}, "notes_on_the_results": {"notes": ["The valence and conduction bands overlap, by at least 0.25 eV.", "It isn't counted as a half-metal in HSE06: the minority spin has a gap of 1.48 eV, but the Fermi level lies at or beyond its upper edge.", "The remaining notes are on the crystal's structure and ground state.", "DFT often gives a metal weak moments that the real one lacks, so this one's may not be real."]}, "run_times": {"this_property": ["HSE06 single point with band energies (20 atoms, 18 k-points, bands at 12 k-points, spin-polarised): 3.9 min on 32 vCPUs (Intel Xeon)."]}}